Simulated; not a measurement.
{"formula": "LaMg2MnN4", "space_group": "Pmn2_1", "property": "magnetic ground state among collinear orders", "method": {"name": "r²SCAN", "program": "dft", "known_error": "On insulators without a U in our tests, it told rightly whether a magnet has a net moment or is an antiferromagnet in 124 of 135, missed measured ordered moments by 0.4 μB on average, and gave an order to 9 of 22 that really have none. Its competing phases and elements may have used any of our builds. Put on one zero, their energies agreed within 0.13 meV per atom in nine of ten, but about one magnetic run in fifty ended in another state."}, "notes": ["The moments are spins alone, and a site's is that within a sphere whose radius is about 0.4 of its atom's shortest bond."], "caution": "Some of these results are doubtful; see the notes after them.", "values": {"magnetic_order": "ferromagnetic", "kind_of_order_is_decided_in_this_method": false, "net_moment_μB_per_formula_unit": 2.0, "magnetisation_T": 0.21, "site_moments_μB": {"Mn": 1.57}, "list_of_orders": [{"order": "spins opposed in all of the Mn–Mn pairs at 4.97 Å, none at 5.68 Å and all at 5.75 Å", "energy_meV_per_magnetic_atom": -0.2}, {"order": "parallel spins", "energy_meV_per_magnetic_atom": 0}, {"order": "spins opposed in half of the Mn–Mn pairs at 4.97 Å, half at 5.68 Å and all at 5.75 Å", "energy_meV_per_magnetic_atom": 1.8}, {"order": "spins opposed in none of the Mn–Mn pairs at 4.97 Å, all at 5.68 Å and all at 5.75 Å", "energy_meV_per_magnetic_atom": 2.3}]}, "structure": {"cell": {"a": 7.055, "b": 5.747, "c": 5.432}, "sites": [["La", "2a", 0, 0.1443, 0], ["Mg", "4b", 0.2438, 0.3415, 0.4888], ["Mn", "2a", 0, 0.8069, 0.482], ["N", "2a", 0, 0.1206, 0.5231], ["N", "2a", 0, 0.7577, 0.1583], ["N", "4b", 0.2037, 0.6779, 0.6128]], "relaxed_in": "r²SCAN", "starting_structure": "a calculated one from the Alexandria database"}, "ground_state": {"method": "r²SCAN", "program": "dft", "energy_above_hull_meV_per_atom": 82}, "notes_on_the_results": {"notes": ["By their coarse meshes of k-points, the list's energies can be several meV off.", "The magnetic order is undecided, since the lowest states are too close to rank with confidence. One of them has opposed spins and no net moment, and the values are for another.", "No state is clearly lower than this one, of those found from 12 collinear starts. The list's distances and energies, per Mn, are from rougher runs with fewer k-points, on the structure relaxed from parallel spins. With the full k-points, and relaxed only where that promised a gain, the best other state lies 0.2 meV per Mn lower. That is so slight that parallel spins are shown by convention. The gap depends on the order: in r²SCAN and on the same k-points, another state, with opposed spins and no net moment, has a gap that is 0.18 eV wider. In the rougher runs, an opposed order at +3.7 meV per Mn has a gap in r²SCAN that is 0.25 eV wider than parallel spins'. The list leaves out further states, from +2.9 up.", "Without a U, the gap in r²SCAN of a compound with moments on an open d shell can be several times too narrow."]}}